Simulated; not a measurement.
{"formula": "Y6SbS4", "space_group": "Cmcm", "property": "optical response and colour of a metal", "method": {"name": "r²SCAN", "program": "dft", "known_error": "In our tests on 21 metals, its reflectance near 633 nm missed the measured one by 4 percentage points in the median, but by 19 to 28 in copper, TiN and AuAl₂, and in an earlier test by 38 in VN."}, "notes": ["The spectrum is that of independent particles, without local fields or spin–orbit coupling. The free electrons' damping isn't calculated, but taken as 0.1 eV. The transitions between bands are smeared by 0.1 eV, and their lifetimes, which would smooth peaks and dips, are left out.", "A reflectance is a flat surface's at normal incidence, and the colour is that of its mirror reflection in daylight. They and ε are means over polarisations. The film is free-standing and has that mean ε, and the sunlight is AM1.5G. The sphere is far smaller than the wavelength, and a value for a range is a mean over photon energy.", "The lowest plasmon is taken as the first energy at which ε₁ rises through zero with an ε₂ under 2, or under 5 if that zero is sharp. The strongest peak of energy loss can lie far higher. Over 8 eV ε₁ often grazes zero, so the plasmon can be many eV wide, and another zero could have counted. Its energy hasn't been tested against measurement."], "values": {"unscreened_plasma_energy_of_free_electrons_eV": 2.25, "least_unscreened_plasma_energy_over_polarisations_eV": 2.01, "polarisation_of_plasmon_and_onset": "along a", "lowest_plasmon_eV": 16.89, "interband_onset_eV": null, "reflectance_percent": {"450 nm": 29, "550 nm": 45, "633 nm": 51, "650 nm": 53}, "permittivity_at_633_nm": {"ε1": -3.6, "ε2": 8.1}, "interband_ε2": {"0.5 eV": 64, "0.75 eV": 48, "1 eV": 34, "1.25 eV": 23, "1.5 eV": 14, "2 eV": 8.0, "3 eV": 5.0, "5 eV": 5.4}, "plasmonic_quality_−ε1/ε2_at_633_nm": 0.45, "colour_CIELAB": {"L*": 73, "a*": -1, "b*": 19, "C*": 19}, "sunlight_absorbed_by_an_opaque_piece_percent": 45, "daylight_through_a_10_nm_film_percent": 50, "width_of_hyperbolic_range_eV": 0.0, "absorption_of_a_small_sphere_in_water_um2_per_um3": {"400 to 700 nm": 33, "700 to 1350 nm": 7.7}, "mean_interband_ε2_from_800_to_2500_nm": 35}, "structure": {"cell": {"a": 3.996, "b": 12.855, "c": 19.992}, "sites": [["Y", "4a", 0, 0, 0], ["Y", "4c", 0, 0.1557, 0.25], ["Y", "8f", 0, 0.2703, 0.5903], ["Y", "8f", 0, 0.4561, 0.1595], ["Sb", "4c", 0, 0.8338, 0.25], ["S", "8f", 0, 0.0909, 0.1221], ["S", "8f", 0, 0.3601, 0.0374]], "relaxed_in": "r²SCAN", "starting_structure": "a calculated one from the Alexandria database"}, "ground_state": {"method": "r²SCAN", "program": "dft", "energy_above_hull_meV_per_atom": 8, "magnetic_order": "none"}, "notes_on_the_results": {"notes": ["The free electrons' plasma energy is 2.25 eV (2.5 along a, 2.3 along b and 2.0 along c). The plasmon is given for light polarised along a, where the crystal conducts best. That polarisation's ε₁ first rises through zero at 2.56 eV, but with an ε₂ of 5.0 that is too damped to count as a plasmon. With such a loss a zero counts only if its width is under a fifth of its energy, and this one's width is 1.16 eV. The lowest zero that is sharp, or has little loss, is the plasmon at 16.89 eV.", "For light polarised along a, the ε₂ of the transitions between bands is already over 1 at 0.3 eV, the lowest energy that is looked at, so no onset is given. A clear window, in which it stays under 1 just above the plasmon, is looked for only where the plasmon lies under 5 eV.", "At 633 nm, depending on the polarisation, it reflects 49% along a, 51% along b and 52% along c, a contrast of 3 points.", "Between 0.5 and 5 eV, a small sphere of it in water absorbs with its most prominent peak at 2.48 eV, where its cross-section for each volume is 42 μm² per μm³ and ε is −1.5 + 5.3i for the polarisation that absorbs most. The sphere's plasmon needs ε₁ near −3.5 and a small ε₂.", "From 2.57 eV to 2.74 eV, ε₁ is negative for one polarisation and positive for another, and that is the widest of several such stretches. But to count as hyperbolic it has to be larger in size than ε₂ in both, and no such range is 0.05 eV wide. Within that stretch it comes nearest at 2.63 eV, where ε is 0.48 + 5.1i along a, −0.38 + 5.0i along b and −0.51 + 5.3i along c."]}, "run_times": {"this_property": ["r²SCAN single point with independent-particle optics (22 atoms, 225 k-points, 310 bands, k·p interpolation between the k-points): 2.5 min on 16 vCPUs (AMD EPYC)."]}}